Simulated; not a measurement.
{"formula": "LaAgMo2O8", "space_group": "P-3m1", "property": "Bader charges", "method": {"name": "r²SCAN, with Bader's analysis of the density", "program": "our DFT code", "known_error": "In our tests on over 100 crystals, our DFT code's and VASP's mean charges of an element differed by 0.01 e in the median, and by about 0.3 e at most, in perchlorates, where our DFT code's match a calculation with all the electrons."}, "notes": ["Sites are numbered by element in the order of the structure's list, and are given only where an element's atoms differ by 0.05 e or more.", "A Bader charge is not an oxidation state: in a salt it's usually smaller, and in an alloy it also counts how the atoms share the space.", "Our own script averages the atoms' charges, and gives any maximum of the density on a bond between two like atoms of a non-metal or metalloid to those atoms.", "The remaining notes are on the crystal's structure and ground state.", "r²SCAN puts Cu's and Ag's filled d levels too high, so such a compound's gap is typically 0.8 to 1.5 eV too narrow, and can close."], "caution": "The crystal's structure or ground state is in some doubt; see the notes after the results.", "structure": {"cell": {"a": 6.081, "c": 6.718}, "sites": [["Ag", "1a", 0, 0, 0], ["La", "1b", 0, 0, 0.5], ["Mo", "2d", "1/3", "2/3", 0.179], ["O", "2d", "1/3", "2/3", 0.9245], ["O", "6i", 0.1724, 0.8276, 0.2655]], "relaxed_in": "r²SCAN", "starting_structure": "a calculated one from the Alexandria database"}, "values": {"mean_charges_e": {"Ag": 0.75, "La": 2.29, "Mo": 2.72, "O": -1.06}, "charges_of_unlike_sites_e": {"O1": -0.92, "O2": -1.11}, "mean_basin_volumes_Å3": {"Ag": 19.1, "La": 19.9, "Mo": 11.2, "O": 18.0}}, "ground_state": {"method": "r²SCAN", "program": "our DFT code", "energy_above_hull_meV_per_atom": 100, "magnetic_order": "none"}, "notes_on_the_results": {"notes": ["The basins leave out 5% of the cell, where the density is under 0.001 electrons per bohr³.", "The remaining notes are on the crystal's structure and ground state.", "The crystal lies 100 meV per atom above another structure of this formula, one from Alexandria in space group I-4."]}, "run_times": {"this_property": ["Our DFT code, r²SCAN single point with Bader charges (12 atoms, 180 k-points): 14 s on 4 vCPUs (AMD EPYC)."]}}